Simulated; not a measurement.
{"formula": "Sc7CCl12", "space_group": "R3", "property": "relaxed structure and formation energy", "method": {"name": "r²SCAN", "program": "dft", "known_error": "On oxides and halides in our tests, it missed measured formation enthalpies by 0.07 eV per atom and volumes by 1% on average. Its competing phases and elements may have used any of our builds. Put on one zero, their energies agreed within 0.13 meV per atom in nine of ten, but about one magnetic run in fifty ended in another state."}, "notes": ["A learned potential took the relaxation's first steps, and DFT finished it. No distortion of lower symmetry was looked for, except any that an order of spins or orbitals brings, so the crystal may be unstable against one.", "The hull is built from a list of measured and predicted phases of these elements, in the same method. Most of those were relaxed by a learned potential and then loosely by DFT, which in a few left the potential's cell as it was.", "In our tests the cohesive energies of 22 transition metals missed by 0.4 eV per atom on average, and a compound carries its elements' errors in proportion.", "The states at the Fermi level are averaged over about 0.1 eV.", "A label such as Sc1 counts that element's sites, in the structure's order.", "The formation energy is relative to hcp Sc (ferromagnetic in r²SCAN, unlike the real metal; the moments lower that metal by about 40 meV per Sc atom), graphite and Cl₂ molecules.", "Our list of phases has no other structure of this formula, so none was compared.", "Without a U, r²SCAN can turn an insulating oxide or halide with moments into a metal.", "r²SCAN can give a metal moments that are too large, or that the real one lacks, and can choose the wrong order."], "caution": "Some of these results are doubtful; see the notes after them.", "values": {"formation_energy_eV_per_atom": -2.163, "energy_above_hull_meV_per_atom": 0, "cohesive_energy_eV_per_atom": 4.73, "band_gap_eV": 0.0, "states_at_fermi_level_per_eV_per_atom": 0.28, "unenhanced_sommerfeld_coefficient_mJ_per_K2_per_mol_of_atoms": 0.66, "density_g_per_cm3": 2.9, "volume_Å3_per_atom": 21.56, "magnetic_order": "ferrimagnetic", "kind_of_order_is_decided_in_this_method": false, "net_moment_μB_per_formula_unit": 1.0, "dimensions_of_bonding": 3, "is_polar": true, "nearest_neighbours_Å": {"Sc–C": 2.25, "Sc–Cl": 2.51}, "neighbours": {"Sc1": "6 Cl (3 at 2.51 and 3 at 2.60 Å) [ScCl₆ octahedron, angles 84 to 96°]", "Sc2 and Sc3": "1 C at 2.25 to 2.28 Å, 5 Cl at 2.52 to 2.81 Å and 4 Sc at 3.16 to 3.26 Å [ScCCl₅ octahedron, uneven bonds, angles 81 to 98°]", "C": "6 Sc (3 at 2.25 and 3 at 2.28 Å)", "Cl1 and Cl3": "3 Sc at 2.52 to 2.81 Å", "Cl2": "3 Sc (1 at 2.57, 1 at 2.59 and 1 at 2.60 Å)", "Cl4": "3 Sc (1 at 2.51, 1 at 2.57 and 1 at 2.59 Å)"}, "lowest_mixture_of_other_formulas": [{"formula": "Sc5CCl8", "space_group": "C2/m", "share_of_atoms": 0.7, "formation_energy_eV_per_atom": -2.125, "structure_is_from": "the Materials Project"}, {"formula": "Sc2Cl3", "space_group": "Pbam", "share_of_atoms": 0.167, "formation_energy_eV_per_atom": -2.037, "structure_is_from": "our own calculations"}, {"formula": "ScCl3", "space_group": "R-3", "share_of_atoms": 0.133, "formation_energy_eV_per_atom": -2.446, "structure_is_from": "the Materials Project"}], "energy_above_that_mixture_meV_per_atom": -10}, "structure": {"cell": {"a": 13.012, "c": 8.823}, "sites": [["Sc", "3a", 0, 0, 0], ["Sc", "9b", 0.0427, 0.1568, 0.3278], ["Sc", "9b", 0.1617, 0.1176, 0.6206], ["C", "3a", 0, 0, 0.4815], ["Cl", "9b", 0.0245, 0.5843, 0.1394], ["Cl", "9b", 0.0484, 0.1728, 0.8127], ["Cl", "9b", 0.1043, 0.3583, 0.1484], ["Cl", "9b", 0.1856, 0.1336, 0.1446]], "relaxed_in": "r²SCAN", "before_relaxation": {"source": "a guess, made by putting other elements into another crystal's structure, and relaxing or resizing it with learned potentials", "space_group": "R3", "cell": {"a": 13.009, "c": 8.796}, "sites": [["Sc", "3a", 0, 0, 0], ["Sc", "9b", 0.0434, 0.158, 0.3416], ["Sc", "9b", 0.1594, 0.1158, 0.6336], ["C", "3a", 0, 0, 0.4901], ["Cl", "9b", 0.0248, 0.5867, 0.1516], ["Cl", "9b", 0.0494, 0.1759, 0.8251], ["Cl", "9b", 0.1044, 0.3579, 0.1598], ["Cl", "9b", 0.1823, 0.131, 0.154]]}}, "notes_on_the_results": {"notes": ["Through its 6 Cl, Sc1 shares edges with 6 Sc. Through their 1 C and 5 Cl, Sc2 and Sc3 each share edges with 6 Sc, and corners with 3 Sc (Sc–C/Cl–Sc 175 to 176°).", "The relaxed crystal is itself among the listed phases, one built by analogy with a form of Sc₇CBr₁₂.", "The magnetic order is undecided, since the lowest states are too close to rank with confidence.", "The Sc ions lie on a symmetry axis and, by a rough count from the net moment, may have their d level partly filled. Uniform strains that split it led to no clearly lower state, but no run started from a Jahn–Teller distortion that alternates from ion to ion. So r²SCAN could have missed a gap that needs such a distortion, or an order of the orbitals or charges."]}, "run_times": {"relaxation_and_ground_state": ["The learned potential PET-MAD, first guess at the structure, which DFT may not use (20 atoms): 9 s on 4 vCPUs (Intel Xeon).", "r²SCAN single point, 3 runs (20 atoms): from 12 s (54 k-points, light settings) to 32 s (3×3×3 k-mesh, spin-polarised, light settings) on 4 vCPUs (Intel Xeon), summing to 71 s.", "r²SCAN single point, 12 runs (spin-polarised): from 9 s (20 atoms, 3×3×3 k-mesh, light settings) to 4.2 min (40 atoms, 128 k-points) on 16 vCPUs, summing to 12 min.", "r²SCAN relaxation, 4 runs (spin-polarised): from 64 s (20 atoms, 5×5×5 k-mesh, 7 steps) to 17 min (80 atoms, 32 k-points, 6 steps) on 16 vCPUs, summing to 29 min.", "r²SCAN relaxation (80 atoms, 64 k-points, spin-polarised, 2 steps): 7.3 min on 32 vCPUs (Intel Xeon).", "r²SCAN single point with band energies, 2 runs (20 atoms, 256 k-points, spin-polarised): 33 s (bands at 9 k-points) and 62 s (bands at 90 k-points) on 16 vCPUs (AMD EPYC).", "Together these used 15 vCPU-hours."]}}